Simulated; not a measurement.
{"formula": "MoSAt", "space_group": "F-43m", "property": "effective masses", "method": {"name": "r²SCAN+rVV10 without spin–orbit coupling or phonons, as the bare bands' conductivity masses, averaged over each edge's carriers at 300 K", "program": "The DFT code and BoltzTraP2 26.3.1", "known_error": "Without spin–orbit coupling, masses in compounds of Tl, Pb, Bi, Po or At can be far off, and in our tests on two lead chalcogenides were about four times the measured ones or more."}, "notes": ["The distance to the next band is the least at one k-point, among the states within 0.1 eV of the edge.", "Spin–orbit coupling on its heavy atoms can change the masses markedly.", "Spin–orbit coupling splits a degenerate valence top, and in our tests on nine cubic crystals made the holes' density-of-states mass 1.8 times lighter.", "The remaining notes are on the crystal's structure and ground state.", "Nearly all the compounds of At from which the hull is built are copies of like elements' compounds, so a missing competing phase is likelier than usual.", "Spin–orbit coupling, left out unless a result names it, is strong in At. In our r²SCAN tests it raised four astatides' formation energies by 0.2 eV per At atom, lowered KAtF₄'s by as much, and narrowed the astatides' gaps by up to 0.9 eV.", "The ground state's two gaps alone don't show whether spin–orbit coupling has inverted the bands.", "With spin–orbit coupling a gap in r²SCAN+rVV10 is usually too narrow, unless the bands are inverted, so it needn't be nearer the real one than the gap without."], "caution": "The crystal's structure or ground state is in some doubt; see the notes after the results.", "values": {"electron_mass_mₑ": 0.54, "electron_density_of_states_mass_mₑ": 1.1, "effective_density_of_conduction_states_at_300_K_per_cm3": 2.9e+19, "conduction_bottom_at": "X", "distance_to_the_next_conduction_band_eV": 0.7, "hole_mass_mₑ": 1.4, "hole_density_of_states_mass_mₑ": 2.6, "effective_density_of_valence_states_at_300_K_per_cm3": 1e+20, "valence_top_at": "Γ", "distance_to_the_next_valence_band_eV": 0.0}, "structure": {"cell": {"a": 10.597}, "sites": [["Mo", "16e", 0.0923, 0.0923, 0.0923], ["S", "16e", 0.8747, 0.8747, 0.8747], ["At", "16e", 0.3753, 0.3753, 0.3753]], "relaxed_in": "r²SCAN+rVV10", "starting_structure": "a guess, made by putting other elements into another crystal's structure, with its cell estimated from like compounds, by learned potentials and a fit to DFT's volumes"}, "ground_state": {"method": "r²SCAN+rVV10", "program": "dft", "energy_above_hull_meV_per_atom": 0, "magnetic_order": "none"}, "notes_on_the_results": {"notes": ["Three bands meet at the valence top, to within 5 meV.", "The remaining notes are on the crystal's structure and ground state.", "At its size, the gap in r²SCAN+rVV10 is typically 20 to 40% too narrow, by our tests, and can be under half the real one."]}, "run_times": {"this_property": ["r²SCAN+rVV10 single point with band energies (12 atoms, 5×5×5 k-mesh, bands at 16 k-points): 43 s on 4 vCPUs (Intel Xeon).", "r²SCAN+rVV10 single point with band energies, 4 runs (12 atoms, 5×5×5 k-mesh): from 25 s (bands at 65 k-points) to 91 s (bands at 320 k-points) on 16 vCPUs (Intel Xeon), summing to 3.9 min.", "BoltzTraP2, band interpolation and Boltzmann transport (12 atoms, 4 bands, 121 irreducible k-points): 4 s on 4 vCPUs (Intel Xeon).", "Together these used 65 vCPU-minutes."]}}